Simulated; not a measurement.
{"step": "C2H4* → 2 CH2*", "face": "TaSi₂(10-12)", "about": "Part of a network of reactions for the thermal atomic layer deposition of TaSi2 on itself. The slab was cut from the crystal at rev-vdW-DF2's lattice (a = 4.800, c = 6.586 Å), and is 7.6 Å thick, with its lowest 52% of atoms held and Si outermost. In rev-vdW-DF2 it had the lowest surface energy of 24 endings of 6 low-index faces that aren't polar, each in its smallest cell, at chemical potentials midway between those of the film's equilibria with its two neighbouring solids. In rev-vdW-DF2's tests of this slab with Cl, CO and an adatom, a finer k-mesh than the energies' moved an energy of adsorption by up to 0.009 eV (0.6%), a wider cell (where the site was the same) by 0.01 eV (0.7%), and more held layers by 0.06 eV (3.8%), where the percentages are of those energies' mean size.", "method": "Plane-wave PAW DFT in our DFT code. rev-vdW-DF2 made the structures and vibrations, from starts that learned potentials proposed, and r²SCAN+rVV10, optB88-vdW and RPBE are single points on those structures. optB88-vdW is close kin to rev-vdW-DF2, so their agreement shows little, and RPBE has no dispersion, so it binds large fragments too weakly. A star marks what is adsorbed. Each fragment is alone in its cell on a clean face, where a film that grows is crowded and rough. Energies are electronic, with no zero-point energy unless they say so. The slab is Ta27Si60, with its lowest 45 atoms held, in a cell of 1.53 nm² by 22.5 Å, with a dipole correction. Its k-mesh is 2×2 shifted for structures and 3×3 shifted for energies, which are extrapolated from a Gaussian smearing of 0.2 eV. Each energy had a search for lower electronic states. rev-vdW-DF2's also tested for a magnet, and the other methods have spin only where it found one. Wavenumbers are with the slab held still, so by the reduced mass the stretch of a bond to one of its atoms is too low, by up to about half where that atom is much the lighter. Reactants and products are each at their lowest found, and apart, from runs that aren't among those timed here. Free molecules and solids were relaxed in rev-vdW-DF2 too, in cells and meshes of their own, and each method has one cutoff for them and the slab. Atoms count as bonded within 1.22 times the sum of their covalent radii plus 0.1 Å, and hollows of different stacking aren't told apart.", "search": "The learned potential PET-MAD began 18 scans and 40 guesses with the bonds half made, and refined the lowest, which it also tried at 24 other places. Another learned potential climbed from 32 copies of the lowest tops. DFT tried 4 of the lowest paths, and a lower one may exist. Moves between sites and conformers are taken to be faster than the step. One calculator jumped between all these structures, which is the likely cause of any warning on its trajectory's energy.", "known_errors": ["Against 15 barriers of small molecules on Ru, Rh, Ir and NiAl, derived from measurements (three are those of functionals that match molecular beams, one of them RPBE), the mean absolute error was 0.41 eV (46% of the mean size) in rev-vdW-DF2, 0.50 (55%) in r²SCAN+rVV10, 0.35 (39%) in optB88-vdW and 0.16 (18%) in RPBE. On average rev-vdW-DF2 put the 7 from the gas 0.56 eV (77%) too low, the 5 splittings on the surface 0.29 eV (31%) too low and the 3 recombinations 0.28 eV (22%) too high. In rev-vdW-DF2, 29 differences between them of over 0.2 eV (0.87 on average) were 58% off, and 86% had the right sign. So rev-vdW-DF2 missed our pass mark (0.2 eV and 25%, with differences under 50% off and 85% right in sign). RPBE met it. Trends between faces are barely tested. No measured case had a halogen, a precursor or a large ligand, or was on Mo or a silicide.", "A random 162 steps were searched again on PET-MAD alone, about three times as hard and from another seed. In rev-vdW-DF2 its top was over 0.1 eV lower (about 14% of a typical barrier) in 24, and that much higher in 11. Only 10 of the lower ones were converged saddles that lead to the products, and those were at most 0.5 eV lower.", "As a test of the program alone, VASP made r²SCAN+rVV10 single points on the same structures for 1099 steps of smaller fragments without spin. Its barriers differed from our DFT code's by a mean 0.004 eV (0.6% of their mean size), and by at most 0.03."], "outcome": "The top is a saddle that was converged on DFT's forces, with a negative curvature along its mode. DFT relaxations from its two sides gave the structures before and after it. Those could stop at 0.05 eV/Å, so either may be a shelf and no true minimum.", "top_above_the_reactants_eV": {"rev-vdW-DF2": 0.95, "r²SCAN+rVV10": 1.04, "optB88-vdW": 0.94, "RPBE": 1.16, "range": "0.22 eV, 22% of their mean size (0.10 eV without RPBE)"}, "top_above_the_free_molecule_eV": {"rev-vdW-DF2": -0.11, "r²SCAN+rVV10": -0.24, "optB88-vdW": -0.06, "RPBE": 0.8, "range": "1.04 eV, 344% of their mean size (0.18 eV without RPBE)", "signs": "differ, but only by RPBE's"}, "reaction_energy_eV": {"rev-vdW-DF2": -0.24, "r²SCAN+rVV10": -0.21, "optB88-vdW": -0.3, "RPBE": 0.01, "range": "0.31 eV, 163% of their mean size (0.09 eV without RPBE)", "signs": "too near zero to tell"}, "rates": {"about": "By transition-state theory, at kT/h over the highest in free energy of the top and the two sides, with no tunnelling, diffusion or count of equivalent paths. Where two fragments meet, a constant is per site, and is to be multiplied by both coverages. The adsorbate's atoms vibrate harmonically on a rigid slab, with imaginary modes and those under 50 cm⁻¹ raised to that, which understates the entropy of what is loosely bound.", "°C": [200, 300, 400], "forward": {"rev-vdW-DF2_zero_point_change_to_the_top_eV": -0.11, "rev-vdW-DF2_prefactor_over_the_top_at_300_°C_per_s": "1.2e+13", "log10_rate_constant_per_s": {"rev-vdW-DF2": [4.0, 5.7, 6.9], "r²SCAN+rVV10": [3.0, 4.8, 6.2], "optB88-vdW": [4.1, 5.8, 6.9], "RPBE": [1.8, 3.8, 5.3], "range": [2.3, 2.0, 1.6], "range_without_RPBE": [1.1, 1.0, 0.7]}}, "backward": {"rev-vdW-DF2_zero_point_change_to_the_top_eV": 0.02, "rev-vdW-DF2_prefactor_over_the_top_at_300_°C_per_s": "1.1e+13", "log10_rate_constant_per_s": {"rev-vdW-DF2": [0.1, 2.4, 4.0], "r²SCAN+rVV10": [-0.5, 1.9, 3.6], "optB88-vdW": [-0.4, 2.0, 3.6], "RPBE": [0.5, 2.8, 4.3], "range": [1.0, 0.9, 0.7], "range_without_RPBE": [0.6, 0.5, 0.4]}}, "from_the_gas": {"about": "Of an ideal gas that is trapped at every collision, and then either leaves or takes this step, on 15 sites a nm².", "collisions_per_site_and_s_at_10_Pa": [15000.0, 14000.0, 13000.0], "log10_chance_per_collision": {"rev-vdW-DF2": [-2.4, -2.6, -2.7], "r²SCAN+rVV10": [-1.1, -1.5, -1.8], "optB88-vdW": [-2.9, -3.1, -3.1], "RPBE": [-12.1, -10.6, -9.5], "range": [11.0, 9.1, 7.7], "range_without_RPBE": [1.8, 1.6, 1.3]}}}, "in_rev-vdW-DF2": {"apart": {"C2H4*": "C to 1 Si; C to 1 Si and 1 Ta; H to 1 Ta", "CH2*": "C to 1 Si and 2 Ta; H to 1 Ta"}, "along_the_path": {"before": {"eV_against_the_top_on_the_structures_mesh": -0.62, "parting_C1–C4_Å": 1.54, "bonded": "C to 2 Ta; C to 1 Si and 1 Ta"}, "top": {"eV_against_the_top_on_the_structures_mesh": 0.0, "parting_C1–C4_Å": 2.07, "bonded": "C to 2 Ta; C to 1 Si and 1 Ta"}, "after": {"eV_against_the_top_on_the_structures_mesh": -0.98, "parting_C1–C4_Å": 2.91, "bonded": "C to 1 Si and 2 Ta; H to 1 Ta; C to 1 Si and 1 Ta"}}, "at_the_top": {"bonds_to_the_slab_Å": {"C1–Ta(s)": [2.2, 2.41], "C4–Si(s)": [1.89], "C4–Ta(s)": [2.42]}, "own_bonds_Å": {"C1–H2": 1.09, "C1–H3": 1.13, "C4–H5": 1.1, "C4–H6": 1.1}, "bader_charge_e": -1.34, "bader_charges_e": {"C1": -0.64, "H2": 0.08, "H3": 0.03, "C4": -0.9, "H5": 0.05, "H6": 0.05}, "work_function_eV": {"clean": 4.94, "with_it": 4.62}, "d_band_centre_of_the_bonded_atoms_when_clean_eV": 0.59, "largest_move_of_a_slab_atom_Å": 1.23, "wavenumbers_cm-1": "460i 195 276 301 325 453 518 614 820 852 942 1007 1269 1310 2698 2949 3048 3076", "structure_Å": "C1 0.00 0.00 0.30; H2 -0.52 0.40 1.17; H3 0.37 -1.02 0.61; C4 1.62 1.17 0.82; H5 2.17 0.67 1.64; H6 0.86 1.85 1.23; Ta(s) -1.35 0.83 -1.52; Ta(s) 1.64 -0.23 -1.15; Si(s) 2.54 2.28 -0.40"}}, "notes": ["No barrier was sought between the gas and its adsorbed state."], "doubts": ["Some of these results are doubtful; see the notes after them."], "notes_on_the_results": {"doubts": ["CH2* moves an atom of the slab by 0.92 Å, so it doesn't simply lie on the face as that was cut.", "The top moves an atom of the slab by 1.23 Å, so it doesn't simply lie on the face as that was cut."]}, "run_times": ["a search for a fragment's poses with the learned potential PET-MAD (93 atoms): 172 s on 16 vCPUs (AMD EPYC).", "a search for a step's saddles with the learned potential PET-MAD (93 atoms): 710 s on 16 vCPUs (AMD EPYC).", "rev-vdW-DF2 search for a saddle and its ends in our DFT code, with the learned potential PET-MAD choosing the steps, 2 runs (93 atoms): 845 to 1,230 s each on 16 vCPUs (AMD EPYC).", "rev-vdW-DF2 relaxation of a slab in our DFT code (87 atoms): 36 s on 16 vCPUs (AMD EPYC).", "rev-vdW-DF2 single point on a slab in our DFT code, with a search for lower electronic states, 3 runs (87 to 93 atoms): 24 to 411 s each on 16 vCPUs (AMD EPYC, Intel Xeon).", "r²SCAN+rVV10 single point on a slab in our DFT code, with a search for lower electronic states, 2 runs (87 to 93 atoms): 109 to 171 s each on 16 vCPUs (AMD EPYC).", "optB88-vdW single point on a slab in our DFT code, with a search for lower electronic states, 2 runs (87 to 93 atoms): 45 to 69 s each on 16 vCPUs (AMD EPYC).", "RPBE single point on a slab in our DFT code, with a search for lower electronic states, 2 runs (87 to 93 atoms): 39 to 80 s each on 16 vCPUs (AMD EPYC, Intel Xeon).", "searches for saddles and their ends with a learned potential, and not DFT (93 atoms): 15 s on one shared H100.", "rev-vdW-DF2 force constants of an adsorbate by finite differences in our DFT code (93 atoms): 710 s on 16 vCPUs (AMD EPYC)."]}